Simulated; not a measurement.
{"formula": "PbS", "space_group": "Fm-3m", "property": "a dopant's or impurity's charge states, levels and formation energy", "of": {"defect": "Au on Pb's site"}, "series": ["Guests on Pb's site in PbS (Fm-3m)", "Au on Pb's site in different crystals"], "results": {"r²SCAN+rVV10": {"method": {"name": "r²SCAN+rVV10 supercell at one k-point, searched from several starting structures in PBEsol, corrected for its size, and set against HSE06's band edges, with the energies of the states that are stable or nearly so from a larger supercell of 128 atoms at four k-points", "program": "VASP 6.6.1 for the supercells and the alignment of the band edges, and our DFT code for the host's permittivities, gap in HSE06 and competing phases, with our own scripts for the search, the relaxations and the size correction", "known_error": "As it's run here, against 33 measured levels of 4d and 5d metals on a site (21 in Si or Ge), this method was 0.18 eV off on average, or 14% of the gap (35% at worst), and mostly too high, where guessing mid-gap is 26% off. Any that it didn't find in the gap (5) count as at its edge. That passed our mark. As it's run here, 23 levels of single acceptors were 0.20 eV from measured ones on average, or 48% of their mean depth, and mostly too deep. It gave no value for 1 more, which may be the harder ones. For impurities of all sorts it missed our pass mark in Ge, since it lacked over a fifth of the levels and it often mistook the change from one guest to another: 29 levels were 24% of the gap off on average, and mostly too high. The tests of the method as it's run here weren't blind: the calculation, and our rules for which values count, were refined after results on those cases had been seen, though nothing was fitted to them. With earlier builds and no larger supercell, a blind test missed our pass mark on 15 acceptors, whose depths were 0.20 eV from measured ones on average (75% of the mean depth), and mostly too large. Formation energies were checked only for 8 interstitial 3d metals in Si, and were 0.43 eV (16%) from measured ones on average, and mostly too low.", "formation_energies": "They are VASP's, all raised by 0.01 eV, which is our DFT code's difference from it on single points at a charge of −1, each with its own elements. That is because VASP's PAW files here are lighter."}, "values": {"host_band_gap_in_HSE06_eV": 0.8, "stable_charges": [0, -1], "transition_levels": [{"charges": "0/-1", "rests_on": "a hydrogen-like model with r²SCAN's band mass", "above_valence_band_eV": 0.0, "below_conduction_band_eV": 0.8, "kind": "shallow acceptor"}], "formation_energy_with_fermi_level_at_valence_band_top_eV": {"0": 0.95, "-1": 0.96}, "formation_energy_with_fermi_level_in_mid_gap_eV": 0.55, "growth_for_these_energies": {"favours_the_defect": "most", "chemical_potentials_from_elements_at_0_K_eV": {"Au": 0.0, "Pb": -1.16}, "in_equilibrium_with": ["solid AuS from our own calculations"]}}, "bader_charges": {"method": "Bader's partition of r²SCAN+rVV10's density in our DFT code, on VASP's structures and spins, in units of e. They are usually much smaller than formal charges.", "by_the_cell's_charge": {"−1": {"guest": 0.06, "atom_that_it_replaces": 1.06, "nearest_neighbours": [{"element": "S", "count": 2, "mean_charge": -0.87, "in_the_perfect_crystal": -1.06}]}}}, "second_code": {"method": "Our DFT code repeated the stable states in r²SCAN+rVV10 as single points on VASP's structures and spins, with its own PAW files and its own energies of the elements. It then searched each for a lower electronic state, with the spin free and the atoms held. The structures, the band edges, any change in a larger supercell and any hydrogen-like estimate are taken from the first calculation, so those aren't checked.", "formation_energy_from_the_elements_in_mid_gap": {"VASP_eV": 1.7, "dft_eV": 1.71, "difference_as_percent": 0.6}, "search_by_charge": {"−1": "It found no state more than 0.05 eV lower."}}}, "HSE06": {"method": {"name": "HSE06 supercell at one k-point, with the atoms relaxed from where r²SCAN+rVV10 left them after a search in PBEsol, and corrected for its size, with r²SCAN+rVV10's changes of energy in a larger supercell of 128 atoms at four k-points", "program": "Our DFT code, after the semilocal runs in VASP 6.6.1, with our own scripts for the search, the relaxations and the size correction", "known_error": "As it's run here, against 33 measured levels of 4d and 5d metals on a site (21 in Si or Ge), this method was 0.12 eV off on average, or 10% of the gap (32% at worst), and mostly too high, where guessing mid-gap is 26% off. Any that it didn't find in the gap (6) count as at its edge. That passed our mark. As it's run here, 22 levels of single acceptors were 0.12 eV from measured ones on average, or 29% of their mean depth. It gave no value for 2 more, which may be the harder ones. For impurities of all sorts it missed our pass mark in Ge, since it lacked over a fifth of the levels and it often mistook the change from one guest to another: 30 levels were 24% of the gap off on average, and mostly too high. The tests of the method as it's run here weren't blind: the calculation, and our rules for which values count, were refined after results on those cases had been seen, though nothing was fitted to them."}, "values": {"host_band_gap_eV": 0.8, "stable_charges": [0, -1], "transition_levels": [{"charges": "0/-1", "rests_on": "a hydrogen-like model with r²SCAN's band mass", "above_valence_band_eV": 0.0, "below_conduction_band_eV": 0.8, "kind": "shallow acceptor"}]}}, "DD-RSH-CAM": {"method": {"name": "DD-RSH-CAM supercell at one k-point, with the atoms relaxed from where r²SCAN+rVV10 left them after a search in PBEsol, and corrected for its size, with r²SCAN+rVV10's changes of energy in a larger supercell of 128 atoms at four k-points", "program": "Our DFT code, after the semilocal runs in VASP 6.6.1, with our own scripts for the search, the relaxations and the size correction", "known_error": "As it's run here, against 31 measured levels of 4d and 5d metals on a site (21 in Si or Ge), this method was 0.17 eV off on average, or 13% of the gap (32% at worst), and mostly too high, where guessing mid-gap is 25% off. Any that it didn't find in the gap (6) count as at its edge. That passed our mark. It gave no value for 2 more. As it's run here, 20 levels of single acceptors were 0.53 eV from measured ones on average, or 122% of their mean depth, and mostly too deep. We count that as a miss. It gave no value for 4 more, which may be the harder ones. For impurities of all sorts it missed our pass mark in Ge, since it lacked over a fifth of the levels and it often mistook the change from one guest to another: 30 levels were 23% of the gap off on average, and mostly too high. The tests of the method as it's run here weren't blind: the calculation, and our rules for which values count, were refined after results on those cases had been seen, though nothing was fitted to them."}, "values": {"host_band_gap_eV": 0.59, "stable_charges": [0, -1], "transition_levels": [{"charges": "0/-1", "rests_on": "a hydrogen-like model with r²SCAN's band mass", "above_valence_band_eV": 0.0, "below_conduction_band_eV": 0.59, "kind": "shallow acceptor"}]}}}, "formation_energy_from_the_elements_in_mid_gap": {"about": "The guest comes from its element at 0 K, and any atom that it replaces returns to its own, so no compound limits their chemical potentials. The Fermi level is in the middle of HSE06's gap, and each method has its own lowest charge there. The elements have r²SCAN's structures and magnetic orders in each method, but for weak moments and moves worth under 0.05 eV, and any change that r²SCAN found in a larger supercell is added in each. Unless it's noted otherwise, the r²SCAN and rev-vdW-DF2 values are VASP's, shifted by our DFT code's difference from it on single points in r²SCAN. The HSE06 value comes from the same code and supercells as its levels, with no dispersion forces. The rev-vdW-DF2 value comes from single points in VASP on r²SCAN's structures and spins, at each charge within 0.5 eV of the lowest in r²SCAN. HSE06's and rev-vdW-DF2's formation energies haven't been checked against measurements.", "r²SCAN+rVV10": {"program": "VASP, shifted towards our DFT code", "charge": -1, "energy_eV": 1.71}, "HSE06": {"program": "our DFT code", "charge": -1, "energy_eV": 1.38, "by_charge_with_fermi_level_at_valence_band_top_eV": {"−1": 1.78}}, "rev-vdW-DF2": {"program": "VASP, shifted towards our DFT code", "charge": -1, "energy_eV": 1.64}, "agreement": {"on_the_sign": "they agree", "spread_eV": 0.33, "spread_as_percent_of_the_mean_size": 21}}, "explaining_quantities": {"about": "These are for the first supercell, and the charges that came out stable, except those whose energy is only an estimate. Each functional relaxes from the last one's structure, and stops once it's predicted to gain under 8 meV more (16 in r²SCAN, after its first step), so distances may be a few hundredths of an Å off its own minimum, or still the last one's. One k-point can split bonds that should be equal, by as much as 6% for a soft centre in a narrow gap, and so a splitting of that size doesn't show a real distortion. A guest's move off its site may be false too. Orbitals are Kohn–Sham ones at the supercell's one k-point, which misses the band edges, and count from that functional's own valence-band top with no correction for the cell's charge, so they aren't transition levels. The nearest atoms needn't all be bonded.", "host_band_edges_on_r²SCAN+rVV10's_structure_with_the_mean_potentials_aligned": {"r²SCAN+rVV10": {"valence_band_top_eV": 0.0, "conduction_band_bottom_eV": 0.6}, "HSE06": {"valence_band_top_eV": -0.15, "conduction_band_bottom_eV": 0.66}}, "host_static_permittivity_in_r²SCAN_principal_values": [217.1, 217.1, 217.1], "r²SCAN+rVV10": {"moments_and_shares": "within VASP's atomic spheres", "nearest_atoms_of_the_replaced_atom_Å": {"S": [2.97, 2.97, 2.97, 2.97, 2.97, 2.97]}, "by_charge": {"-1": {"nearest_atoms_Å": {"S": [2.33, 2.33, 3.36, 3.38], "Pb": [3.01, 3.63]}, "guest_off_its_site_Å": 1.42, "largest_move_of_a_host_atom_Å": 0.23, "the_cell's_moment_μB": 0, "highest_filled_orbital": {"eV": -0.33, "percent_on_the_guest": 1}, "lowest_empty_orbital": {"eV": 0.96, "percent_on_the_guest": 2}}}}, "HSE06": {"moments_and_shares": "Hirshfeld's and Voronoi's, in our DFT code", "nearest_atoms_of_the_replaced_atom_Å": {"S": [2.97, 2.97, 2.97, 2.97, 2.97, 2.97]}, "by_charge": {"-1": {"nearest_atoms_Å": {"S": [2.32, 2.32, 3.38, 3.39], "Pb": [3.02, 3.64]}, "guest_off_its_site_Å": 1.41, "largest_move_of_a_host_atom_Å": 0.23, "the_cell's_moment_μB": 0, "highest_filled_orbital": {"eV": -0.38, "percent_on_the_guest": 0}, "lowest_empty_orbital": {"eV": 1.19, "percent_on_the_guest": 1}}}}, "DD-RSH-CAM": {"moments_and_shares": "Hirshfeld's and Voronoi's, in our DFT code", "nearest_atoms_of_the_replaced_atom_Å": {"S": [2.97, 2.97, 2.97, 2.97, 2.97, 2.97]}, "by_charge": {"-1": {"nearest_atoms_Å": {"S": [2.34, 2.35, 3.35, 3.36], "Pb": [3.07, 3.66]}, "guest_off_its_site_Å": 1.35, "largest_move_of_a_host_atom_Å": 0.22, "the_cell's_moment_μB": 0, "highest_filled_orbital": {"eV": -0.42, "percent_on_the_guest": 0}, "lowest_empty_orbital": {"eV": 1.0, "percent_on_the_guest": 1}}}}}, "structure": {"host": {"relaxed_in": "r²SCAN+rVV10", "relaxed_by": "our DFT code", "cell": {"a": 5.942}, "sites": [["Pb", "4a", 0, 0, 0], ["S", "4b", 0.5, 0.5, 0.5]], "starting_structure": "a measured one from the Crystallography Open Database"}, "defect_in_r²SCAN+rVV10": {"supercell_vectors_Å": [[8.913, 0.0, -8.913], [0.0, 8.913, -8.913], [8.913, 8.913, 0.0]], "the_16_nearest_atoms_from_the_guest_by_charge_Å": {"-1": [["S", 1.2, 0.0, 2.0], ["S", -2.0, 0.0, -1.2], ["Pb", -2.11, 0.0, 2.15], ["S", 1.0, 3.03, -1.03], ["S", 1.0, -3.05, -1.03], ["Pb", -1.88, -2.96, -0.96], ["Pb", -1.88, 2.96, -0.96], ["Pb", 1.06, -2.96, 1.97], ["Pb", 1.06, 2.96, 1.98], ["S", -2.0, 2.97, 1.96], ["S", -2.0, -2.97, 1.96], ["S", 1.03, -0.01, -4.06], ["S", 4.07, -0.01, -1.02], ["Pb", -1.85, 0.01, -4.02], ["Pb", 4.05, 0.0, 1.91], ["Pb", 1.06, 2.94, -3.87]]}}}, "notes": {"on all the methods": ["Charges from +3 to −1 were calculated, in a supercell of 54 atoms whose images lie 12.6 Å apart. There, at one mean-value k-point, away from Γ, VASP relaxed 30 defect structures with PBEsol, and then, with r²SCAN+rVV10, the best at each charge that the defect held. A relaxation stops, often at its first step in the second functional, once it is predicted to gain under 4 meV more in the first or 8 meV in the second (16 after its first step), and that gain is counted. One that runs out of steps may have up to 50 meV left. The size correction (after Kumagai and Oba) uses a static permittivity of over 200. Of the structures in PBEsol, 12 began from random distortions, at a charge of −1. Where PBEsol left other forms near the best there, the lowest few were relaxed in r²SCAN+rVV10 too. Last, three in PBEsol began from the best structure of a nearby charge. That stage found no clearly lower state that is counted. Since the first supercell's size can decide between close structures, three more of them, at a charge of −1, were relaxed in r²SCAN+rVV10 in a larger one too. No clearly lower state came of that.", "Only the nearest neighbours are listed, so longer bonds may be left out.", "Every value leaves out spin–orbit coupling, which in r²SCAN+rVV10 narrows the host's gap by 0.48 eV (82%). It is strong in the 5d shell of Au, so any level or spin that involves that shell is less sure.", "The host was relaxed with its symmetry kept. On a coarser k-mesh that both codes took, VASP's gap with the supercell's PAW files differs from our DFT code's in HSE06 by +0.011 eV (+1.4%), and in DD-RSH-CAM by +0.051 eV (+8.7%). The conduction-band bottom is set by our DFT code's gap, so depths below it from VASP's cells would change by as much against VASP's own.", "DD-RSH-CAM's share of exact exchange comes from the electronic permittivity in r²SCAN, and wasn't made self-consistent. Fitted to the screening in the random-phase approximation on r²SCAN's bands, its inverse range is 1.22 Å⁻¹.", "Spin–orbit coupling closes the host's gap in r²SCAN, or nearly does, and may invert its bands, so that gap's change may understate how far the edges move.", "The search can still miss a lower structure. In 91 settled defects of a random sample, twelve further random starting structures at each charge that they held lowered the least energy at some Fermi level by over 0.1 eV in 11, in r²SCAN's first supercell. The median of those falls was 0.4 eV (17% of the gap), and the largest 1.9 eV. Counting unstable charges too, 27 of 424 states fell by over 0.1 eV. This record's values include no such further random structures.", "To scale any error here, 0.1 eV is 12% of this crystal's gap in HSE06. The tests and other runs of ours that the methods' notes cite mostly used earlier builds of the programs."], "on r²SCAN+rVV10": ["Aligned by the mean electrostatic potential, HSE06's valence-band top lies 0.15 eV below r²SCAN+rVV10's, and its conduction-band bottom 0.06 eV above r²SCAN+rVV10's, whose gap is 0.60 eV with the supercell's settings. Unless it is said below, a deep level stays put while those edges move, so its depth changes by that edge's shift.", "With r²SCAN+rVV10, VASP also relaxed the states that are stable or nearly so in a larger supercell, of 128 atoms whose images lie 16.8 Å apart, and corrected them likewise. That changed their energies by +0.17 eV at −1. In that cell they and the perfect crystal were last relaxed with four k-points in place of one, which by itself changed their energies by up to 0.03 eV. The results include those changes, while the structures are the first cell's. Any other charge takes the change of the nearest one that was repeated. Counting from the valence-band top, the first cell alone gave (0/−1) shallow, under 0.01 eV from the valence-band top by a hydrogen-like model. A still larger cell might move the formation energy by up to as much again, either way.", "The level (0/−1) is shallow: no deeper state of its hole was found by a search that began in PBEsol, and a hydrogen-like model with a calculated band mass of 0.16 free-electron masses binds it by under 0.01 eV. No positive state was found to be stable in the gap (though the crossing (+1/−1) lies only 0.28 eV inside the valence band).", "At a charge of −1, it has 2 S at 2.33 Å, where Pb had 6 S at 2.97 Å (of which 4 S are now 3.36 to 4.19 Å away), and lies 1.4 Å off the site.", "At a charge of +1 it or the atoms near it can rearrange, but the best such structure that was found misses being stable by 0.56 eV where it comes nearest: it has 5 S at 2.44 to 3.16 Å, where Pb had 6 S at 2.97 Å (of which 1 S is now 3.17 Å away).", "Where Au has a partly filled d or f shell, its levels are less sure, since r²SCAN misplaces such a shell.", "The chemical potentials rest on energies at 0 K in r²SCAN+rVV10, by our DFT code, of the elements, the host and any competing phases, each relaxed within its symmetry and searched for lower magnetic states in small cells. Those phases were picked from lists of known and predicted crystals by earlier calculations and learned potentials' estimates, so one may have been missed. Unmeasured cells that seem to be only the host with a little of the guest weren't counted.", "The formation energy depends only on the difference between the two chemical potentials, and other pairs may give the same.", "The potentials depend on a compound of which our lists have no measured structure. If it isn't really so stable, the defect would usually cost less."], "on HSE06": ["Our DFT code then relaxed the perfect cell and four of the defect's structures in HSE06, on the same lattice but without dispersion forces. The perfect cell's atoms hardly moved. The valence-band top is the perfect cell's highest level, moved by HSE06's step from its k-point to the true top, and the gap of 0.8 eV is HSE06's by our DFT code.", "At each structure's end our DFT code searched for a lower electronic state, with the net spin free. The atoms were held in that search, so it can miss a state that is lower only once they have moved. For the states that count it found none more than 0.03 eV lower.", "With r²SCAN+rVV10, VASP also relaxed the states that are stable or nearly so in a larger supercell, of 128 atoms whose images lie 16.8 Å apart, and corrected them likewise. That changed their energies by +0.17 eV at −1. In that cell they and the perfect crystal were last relaxed with four k-points in place of one, which by itself changed their energies by up to 0.03 eV. HSE06 wasn't run in that cell, and its energies at those charges are given the same changes. Any other charge takes the change of the nearest one that was repeated.", "As the Fermi level rises through the gap, the defect's charge goes from 0 to −1. (0/−1) is shallow: no deeper state of its hole was found, and a hydrogen-like model with a calculated band mass of 0.16 free-electron masses binds it by under 0.01 eV. No positive state was found to be stable in the gap (though the crossing (+1/−1) lies only 0.33 eV inside the valence band).", "Counting from the valence-band top, the study from r²SCAN+rVV10's energies, in the same gap, has (0/−1) shallow, under 0.01 eV from the valence-band top by a hydrogen-like model.", "At a charge of −1, it has 2 S at 2.32 Å, where Pb had 6 S at 2.97 Å (of which 4 S are now 3.38 to 4.23 Å away), and lies 1.4 Å off the site.", "At a charge of +1 it can rearrange, but the best such structure that was found misses being stable by 0.67 eV where it comes nearest: it has 4 S at 2.41 Å, where Pb had 6 S at 2.97 Å (of which 2 S are now 3.18 Å away).", "The defect's own relaxation in HSE06 gained 0.03 eV at +1, 0.01 eV at 0 and 0.01 eV at −1.", "Where Au has a partly filled d or f shell, its levels are less sure, since its starting structures and spins come from semilocal functionals, and a hybrid too can misplace such a shell.", "These further numbers aren't settled. Another state at a charge of 0 isn't counted, since some of the charge is in a band. If it is counted, then by HSE06's own states, at +1, 0 and −1, (0/−1) lies 0.26 eV inside the valence band. The energy of so spread a hole depends on the cell. At its one k-point, the perfect crystal's highest filled level lies 0.40 eV below the valence-band top, and the hole gains up to 0.09 eV by exchange with itself.", "A shallow level's depth isn't the hybrid's own, since the model takes the mass and permittivity that the study in r²SCAN used."], "on DD-RSH-CAM": ["Our DFT code then relaxed the perfect cell and four of the defect's structures in DD-RSH-CAM, on the same lattice but without dispersion forces. The perfect cell's atoms hardly moved. The valence-band top is the perfect cell's highest level, moved by DD-RSH-CAM's step from its k-point to the true top, and the gap of 0.6 eV is DD-RSH-CAM's by our DFT code. DD-RSH-CAM's share of exact exchange falls from 100% at short range to 7% at long range, which is the inverse of the crystal's electronic permittivity, and is half way between at 0.4 Å.", "At each structure's end our DFT code searched for a lower electronic state, with the net spin free. The atoms were held in that search, so it can miss a state that is lower only once they have moved. For the states that count it found none more than 0.03 eV lower.", "With r²SCAN+rVV10, VASP also relaxed the states that are stable or nearly so in a larger supercell, of 128 atoms whose images lie 16.8 Å apart, and corrected them likewise. That changed their energies by +0.17 eV at −1. In that cell they and the perfect crystal were last relaxed with four k-points in place of one, which by itself changed their energies by up to 0.03 eV. DD-RSH-CAM wasn't run in that cell, and its energies at those charges are given the same changes. Any other charge takes the change of the nearest one that was repeated.", "As the Fermi level rises through the gap, the defect's charge goes from 0 to −1. (0/−1) is shallow: no deeper state of its hole was found, and a hydrogen-like model with a calculated band mass of 0.16 free-electron masses binds it by under 0.01 eV. No positive state was found to be stable in the gap (though the crossing (+1/−1) lies only 0.50 eV inside the valence band).", "Counting from the valence-band top, the study from r²SCAN+rVV10's energies, in HSE06's gap of 0.8 eV, has (0/−1) shallow, under 0.01 eV from the valence-band top by a hydrogen-like model.", "At a charge of −1, it has 2 S at 2.35 Å, where Pb had 6 S at 2.97 Å (of which 4 S are now 3.35 to 4.17 Å away), and lies 1.3 Å off the site.", "The defect's own relaxation in DD-RSH-CAM gained 0.01 eV at +1, 0.01 eV at 0 and 0.02 eV at −1.", "Where Au has a partly filled d or f shell, its levels are less sure, since its starting structures and spins come from semilocal functionals, and a hybrid too can misplace such a shell.", "These further numbers aren't settled. Another state at a charge of 0 isn't counted, since some of the charge is in a band. If it is counted, then by DD-RSH-CAM's own states, at +1, 0 and −1, (0/−1) lies 0.26 eV inside the valence band. The energy of so spread a hole depends on the cell. At its one k-point, the perfect crystal's highest filled level lies 0.43 eV below the valence-band top, and the hole gains up to 0.12 eV by exchange with itself.", "A shallow level's depth isn't the hybrid's own, since the model takes the mass and permittivity that the study in r²SCAN used."]}, "run_times": ["HSE06 single point, with a search for lower states, in our DFT code (54 atoms): 217 s on 8 vCPUs (AMD EPYC).", "HSE06 relaxation, with a search for lower states, in our DFT code, 5 runs (54 atoms): 83 to 579 s each on 8 vCPUs (AMD EPYC).", "HSE06 band edges of the host in our DFT code (2 atoms): 6 s on 16 vCPUs (AMD EPYC).", "DD-RSH-CAM single point, with a search for lower states, in our DFT code (54 atoms): 267 s on 8 vCPUs (AMD EPYC).", "DD-RSH-CAM relaxation, with a search for lower states, in our DFT code, 5 runs (54 atoms): 235 to 695 s each on 8 vCPUs (AMD EPYC, Intel Xeon).", "DD-RSH-CAM band edges of the host in our DFT code (2 atoms): 12 s on 16 vCPUs (Intel Xeon).", "HSE06 single point of a reference in our DFT code, 2 runs (1 atoms): 9 to 13 s each on 8 vCPUs (AMD EPYC, Intel Xeon).", "r²SCAN+rVV10 single point, with a search for lower states, in our DFT code, 2 runs (54 atoms): 37 to 48 s each on 8 vCPUs (AMD EPYC).", "r²SCAN+rVV10 single point of a reference in our DFT code, 2 runs (1 atoms): 5 to 6 s each on 8 vCPUs (AMD EPYC, Intel Xeon)."]}